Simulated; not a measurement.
{"formula": "FrIrTeO6", "space_group": "Imma", "property": "relaxed structure and formation energy", "method": {"name": "r²SCAN", "program": "The DFT code, and the DFT code for spin–orbit coupling, in r²SCAN's locally collinear form", "known_error": "On oxides and halides in our tests, it missed measured formation enthalpies by 0.07 eV per atom and volumes by 1% on average."}, "notes": ["A learned potential took the relaxation's first steps, and DFT finished it. No distortion of lower symmetry was looked for, except any that an order of spins or orbitals brings, so the crystal may be unstable against one.", "The values with spin–orbit coupling rest on a further run, with no atom moved and the spins started along c. All the others leave it out.", "The hull is built from a list of measured and predicted phases of these elements, in the same method. Most of those were relaxed by a learned potential and then loosely by DFT, which in a few left the potential's cell as it was.", "A label such as O1 counts that element's sites, in the structure's order.", "Our list of phases has no other structure of this formula, so none was compared.", "Nearly all the compounds of Fr from which the hull is built are copies of like elements' compounds, so a missing competing phase is likelier than usual.", "Francium has no stable isotope, so this crystal is radioactive.", "Its gap is called direct or indirect in the zone of the magnetic cell, which is twice as large as the crystal's primitive cell and folds its bands.", "The magnetic orders were compared without spin–orbit coupling, which is strong on Ir, and can change which is lowest.", "r²SCAN can choose the wrong magnetic order, or give one to a crystal that really has none."], "caution": "Some of these results are doubtful; see the notes after them.", "values": {"formation_energy_eV_per_atom": -1.166, "energy_above_hull_meV_per_atom": 0, "band_gap_eV": 0.16, "gap_is_direct": false, "least_direct_gap_eV": 0.37, "density_g_per_cm3": 8.0, "volume_Å3_per_atom": 14.73, "magnetic_order": "antiferromagnetic", "kind_of_order_is_decided_in_this_method": true, "net_moment_μB_per_formula_unit": 0.0, "formation_energy_with_spin_orbit_eV_per_atom": -1.174, "band_gap_with_spin_orbit_eV": 0.14, "dimensions_of_bonding": 3, "is_polar": false, "nearest_neighbours_Å": {"Ir–O": 1.91, "Te–O": 1.93, "Fr–O": 3.08}, "neighbours": {"Fr": "6 O (4 at 3.08, 1 at 3.13 and 1 at 3.14 Å) [FrO₆ octahedron; 12 more O at 3.62 to 3.70 Å]", "Ir": "6 O (2 at 1.91 and 4 at 1.97 Å) [IrO₆ octahedron, angles 85 to 95°]", "Te": "6 O (4 at 1.93 and 2 at 1.95 Å) [TeO₆ octahedron, angles 86 to 94°]", "O1": "2 Ir at 1.91 Å (139° apart) and 1 Fr at 3.14 Å", "O2": "2 Te at 1.95 Å (138° apart) and 1 Fr at 3.13 Å", "O3": "1 Te at 1.93 Å, 1 Ir at 1.97 Å (Te–O–Ir 135°) and 1 Fr at 3.08 Å"}, "shortest_distances_of_other_pairs_Å": {"Ir–Ir": 3.58}, "lowest_mixture_of_other_formulas": [{"formula": "FrIr2O6", "space_group": "Fd-3m", "share_of_atoms": 0.5, "formation_energy_eV_per_atom": -1.017, "structure_is_by_analogy": true}, {"formula": "FrTe2O6", "space_group": "R-3m", "share_of_atoms": 0.5, "formation_energy_eV_per_atom": -1.271, "structure_is_by_analogy": true}], "energy_above_that_mixture_meV_per_atom": -22}, "structure": {"cell": {"a": 7.15, "b": 7.293, "c": 10.173}, "sites": [["Fr", "4e", 0, 0.25, 0.6234], ["Ir", "4c", 0.25, 0.25, 0.25], ["Te", "4a", 0, 0, 0], ["O", "4e", 0, 0.25, 0.3149], ["O", "4e", 0, 0.25, 0.9315], ["O", "16j", 0.1964, 0.0505, 0.1244]], "relaxed_in": "r²SCAN", "before_relaxation": {"source": "a guess, made by putting other elements into another crystal's structure, with its cell estimated from like compounds, by learned potentials and a fit to DFT's volumes", "space_group": "Imma", "cell": {"a": 7.232, "b": 7.381, "c": 10.301}, "sites": [["Fr", "4e", 0, 0.25, 0.6223], ["Ir", "4c", 0.25, 0.25, 0.25], ["Te", "4a", 0, 0, 0], ["O", "4e", 0, 0.25, 0.2971], ["O", "4e", 0, 0.25, 0.9276], ["O", "16j", 0.2006, 0.0525, 0.1222]]}}, "notes_on_the_results": {"notes": ["Through its 6 O, Ir shares corners with 2 Ir (Ir–O–Ir 139°) and 4 Te. Through its 6 O, Te shares corners with 4 Ir and 2 Te (Te–O–Te 138°). That count leaves out Fr.", "The formation energy is relative to bcc Fr (a calculated form, as the solid has never been made), fcc Ir, trigonal Te and O₂ molecules.", "The relaxed crystal is itself among the listed phases, one built by analogy with a form of CsIrTeO₆.", "Spin–orbit coupling changes the gap by at most a third, and on average narrows the direct gaps by under a third of the least one, so the bands are taken not to be inverted by it.", "Without a U, the gap in r²SCAN of a compound with moments on an open d shell can be several times too narrow.", "By the formula's charges, its Ir has four 5d electrons, and in an octahedron spin–orbit coupling usually leaves such an ion with no moment (J = 0). So the real crystal may well have no moments on Ir, and no order of them. In our tests K₂OsBr₆ and Ba₂YIrO₆ kept their moments even with the coupling, though both are really non-magnetic (Warzanowski et al., doi:10.1103/PhysRevB.108.125120, 2023; and Hammerath et al., arXiv:1707.06027, 2017).", "The two runs' gaps are 0.14 eV with the coupling and 0.18 eV without it. The gap with the coupling is given as it stands, so its difference from the ground state's own gap includes the change of PAW data.", "With spin–orbit coupling, Ir's spin density can point many ways within each atom, and r²SCAN has no unique form for that. The run with it takes the locally collinear form, which follows the spin's direction at each point. The gap and Ir's spin can depend strongly on that choice, and on the code. The projected form, which is the DFT code's default and takes only the spin along one axis, tends to give narrower gaps, and the multicollinear form wider ones. None is known to be the most accurate. We haven't tested this form's energies or densities of states against another code."]}, "run_times": {"relaxation_and_ground_state": ["The learned potential PET-MAD, first guess at the structure, which DFT may not use (18 atoms): 15 s on 4 vCPUs (AMD EPYC).", "r²SCAN single point, 2 runs (18 atoms): 28 s (5×5×5 k-mesh, light settings) and 52 s (45 k-points, spin-polarised) on 4 vCPUs (Intel Xeon).", "r²SCAN single point, 12 runs (spin-polarised): from 23 s (18 atoms, 5×5×5 k-mesh, light settings) to 2.1 min (72 atoms, 32 k-points, light settings) on 16 vCPUs, summing to 10 min.", "r²SCAN relaxation, 5 runs (spin-polarised): from 64 s (36 atoms, 36 k-points, 5 steps) to 11 min (36 atoms, 72 k-points, 7 steps) on 16 vCPUs, summing to 19 min.", "r²SCAN single point with band energies, 3 runs (36 atoms, 96 k-points, spin-polarised): from 88 s (bands at 15 k-points) to 2.3 min (bands at 98 k-points) on 16 vCPUs (Intel Xeon), summing to 5.7 min.", "r²SCAN single point with band energies (36 atoms, 24 k-points, bands at 12 k-points, spin-polarised): 26 s on 16 vCPUs (Intel Xeon).", "r²SCAN+SOC single point with band energies (36 atoms, 24 k-points, bands at 12 k-points, with a search for the band edges over many further k-points): 1.9 min on 16 vCPUs (Intel Xeon).", "Together these used 10 vCPU-hours."]}}